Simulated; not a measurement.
{"formula": "Y2VO4(AsO4)", "space_group": "I-4m2", "property": "Seebeck coefficient against doping and temperature", "of": {"carriers": "electrons"}, "method": {"name": "Boltzmann equation at a constant relaxation time, on HSE06's bands with spin–orbit coupling, as our own script fitted them to its levels and r²SCAN's", "program": "The DFT code and BoltzTraP2 26.3.1", "known_error": "In our only tests with gaps over 1 eV in r²SCAN, on three oxides and TiCoSb, whose gaps reach 2.2 eV, it fell short of all 14 measured coefficients, typically by a third."}, "notes": ["BoltzTraP2 interpolated the bands from 109 k-points that symmetry leaves distinct, and misses further points near the edges by about 1 meV.", "Each mass is that of one parabolic band with as many electrons and the same conductivity or Seebeck coefficient.", "The values without an axis are for grains of all orientations side by side.", "While one sign of carrier conducts, the coefficient depends on how the relaxation time changes with energy, and not on its length. The second set of values has scattering in proportion to the density of states, which in doped crystals missed measurements by more, nearly always falling short, and sometimes had the wrong sign.", "The highest power factor is sought among the dopings of 10¹⁷ to 10²¹ per cm³ that give the coefficient the carriers' own sign, and leave the Fermi level within 0.5 eV of the gap.", "Doping only moves the Fermi level in the static crystal's bands, which is crude at 10²¹ per cm³. Phonon drag and polarons are left out, and whether the crystal can be so doped or so heated isn't calculated.", "The remaining notes are on the crystal's structure and ground state.", "In our tests on thirteen oxides of pentavalent V, the gap in r²SCAN was from 13% narrower than the measured one to 30% wider, and more often wider."], "structure": {"cell": {"a": 7.099, "c": 6.291}, "sites": [["Y", "2a", 0, 0, 0], ["Y", "2c", 0, 0.5, 0.25], ["V", "2b", 0, 0, 0.5], ["As", "2d", 0, 0.5, 0.75], ["O", "8i", 0.1837, 0, 0.6747], ["O", "8i", 0.3187, 0, 0.0765]], "relaxed_in": "r²SCAN", "starting_structure": "a calculated one, made by putting other elements into a structure from the Materials Project or the Crystallography Open Database and relaxing it with the learned potential PET-OMat"}, "values": {"net_doping_per_cm3": [1e+18, 1e+19, 1e+20, 1e+21], "seebeck_coefficient_microvolt_per_K": {"300 K": [-584, -386, -198, -58], "600 K": [-676, -478, -283, -110], "900 K": [-733, -534, -338, -153]}, "seebeck_coefficient_with_scattering_by_density_of_states_microvolt_per_K": {"300 K": [-527, -331, -148, -18], "600 K": [-616, -418, -224, -49], "900 K": [-672, -474, -277, -89]}, "seebeck_coefficient_by_axis_microvolt_per_K": {"a": {"300 K": [-584, -387, -199, -57], "600 K": [-673, -475, -280, -103], "900 K": [-725, -527, -330, -142]}, "c": {"300 K": [-582, -385, -196, -62], "600 K": [-682, -484, -290, -129], "900 K": [-750, -552, -356, -176]}}, "conductivity_over_relaxation_time_1e18_per_ohm_m_s": {"300 K": [0.013, 0.13, 1.3, 10], "600 K": [0.011, 0.11, 1.0, 8.2], "900 K": [0.0075, 0.075, 0.73, 5.9]}, "conductivity_over_relaxation_time_by_axis_1e18_per_ohm_m_s": {"a": {"300 K": [0.014, 0.14, 1.4, 11], "600 K": [0.012, 0.12, 1.1, 8.7], "900 K": [0.0079, 0.079, 0.77, 6.1]}, "c": {"300 K": [0.011, 0.11, 1.1, 8.4], "600 K": [0.009, 0.09, 0.88, 7.2], "900 K": [0.0067, 0.067, 0.66, 5.5]}}, "fermi_level_above_the_conduction_band_bottom_eV": {"300 K": [-0.11, -0.05, 0.02, 0.15], "600 K": [-0.28, -0.16, -0.04, 0.12], "900 K": [-0.49, -0.31, -0.13, 0.07]}, "conductivity_mass_in_electron_masses": {"300 K": [2.2, 2.2, 2.2, 2.7], "600 K": [2.6, 2.6, 2.7, 3.4], "900 K": [3.7, 3.8, 3.8, 4.8]}, "seebeck_mass_in_electron_masses": {"300 K": [2.0, 2.0, 2.0, 2.0], "600 K": [2.1, 2.1, 2.1, 2.0], "900 K": [2.1, 2.1, 2.1, 2.1]}, "highest_power_factor_over_relaxation_time_1e10_W_per_m_K2_s": {"300 K": 5.5, "600 K": 12, "900 K": 14}, "doping_at_that_power_factor_per_cm3": {"300 K": 2e+20, "600 K": 4e+20, "900 K": 7e+20}, "seebeck_coefficient_at_that_power_factor_microvolt_per_K": {"300 K": -138, "600 K": -165, "900 K": -182}, "gap_of_these_bands_eV": 5.06}, "ground_state": {"method": "r²SCAN", "program": "dft", "energy_above_hull_meV_per_atom": 0, "magnetic_order": "none"}, "notes_on_the_results": {"notes": ["The bands are r²SCAN's, corrected by a fit to HSE06's own levels at 40 k-points. Near the edges the fit misses a point that is left out of it by about 4 meV, on average.", "The bands have a gap of 5.06 eV, against a gap of 3.84 eV in r²SCAN with spin–orbit coupling.", "Within 0.3 eV of their bottom, the conduction bands have minima at Γ (one valley)."]}, "run_times": {"this_property": ["r²SCAN+SOC single point with band energies, 2 runs (12 atoms, 4×4×4 k-mesh): 15 s (bands at 36 k-points) and 21 s (bands at 91 k-points) on 16 vCPUs (AMD EPYC).", "r²SCAN+SOC single point with band energies, 2 runs (12 atoms, 4×4×4 k-mesh, bands at 6 k-points): 18 to 23 s each on 4 vCPUs (AMD EPYC).", "Gaussian-process model of a hybrid's correction to the bands, 3 runs: 1 to 2 s each on 4 vCPUs, summing to 5 s.", "HSE06+SOC single point with band energies, 2 runs (12 atoms, 3×3×3 k-mesh, light settings): 70 s (bands at 15 k-points) and 86 s (bands at 19 k-points) on 16 vCPUs (AMD EPYC).", "BoltzTraP2, band interpolation and Boltzmann transport (12 atoms, 26 bands, 109 irreducible k-points): 8 s on 4 vCPUs (AMD EPYC).", "BoltzTraP2, band interpolation and search for valleys (12 atoms, 26 bands, 109 irreducible k-points): 2 s on 4 vCPUs (AMD EPYC).", "Together these used 55 vCPU-minutes."]}}